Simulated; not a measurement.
{"formula": "TlCd2InBr6", "space_group": "C2/c", "property": "orbital make-up of the electronic states", "method": {"name": "r²SCAN+rVV10, with Löwdin's projections of the states", "program": "our DFT code", "known_error": "In our tests on 61 crystals, our DFT code and VASP agreed within 0.05 eV on a centre and 1 point on a share nine times in ten, but another choice of orbitals often changes a share by 10 to 60% of itself, and typically moves a centre by 0.1 eV, or by 0.3 for an early metal's d and 0.7 for a metal's p."}, "notes": ["Our DFT code projects the states on free atoms' orbitals, made orthogonal by Löwdin's method, and our own script averages over energy, so counts and shares are approximate.", "A shell's centre is the mean energy of the middle 80% of its filled states, over all its element's atoms, and its marks are the means around their 10% and 90% points. Its count includes its share of the bonds, so a formally empty shell has one too.", "In our tests against measurement (in arXiv:1505.05245 and arXiv:2007.11150), r²SCAN put the d states of Zn and Cd 1.6 to 3.2 eV too high.", "Energies are from the valence-band top, and states are counted down to −17 eV. A shell may have gaps between its marks, so its centre is a mean and needn't be a level. Weight in a distant band can pull a mark far out, and the centre too.", "The shares of the highest filled and the lowest empty state are means over any states that are degenerate with them. Those within 0.3 eV can differ, since a flatter band nearby can outweigh that state.", "These states are calculated without spin–orbit coupling, which would split Br 4p, In 5p and Tl 6p.", "The remaining notes are on the crystal's structure and ground state.", "Without spin–orbit coupling, the gap in r²SCAN+rVV10 of a halide of Tl or Pb is typically about 10% too narrow."], "caution": "Some of these results are doubtful; see the notes after them.", "structure": {"cell": {"a": 14.908, "b": 11.611, "c": 7.54, "beta": 99.29}, "sites": [["Tl", "4e", 0, 0.169, 0.25], ["Cd", "8f", 0.2302, 0.1122, 0.6658], ["In", "4e", 0, 0.5321, 0.25], ["Br", "8f", 0.1315, 0.3553, 0.079], ["Br", "8f", 0.1345, 0.0366, -0.0526], ["Br", "8f", 0.1495, 0.3153, 0.582]], "relaxed_in": "r²SCAN+rVV10", "starting_structure": "a calculated one from the Alexandria database"}, "values": {"filled_shells": {"Tl 6s": {"electrons_per_atom": 2.0, "centre_eV": -3.98, "lower_mark_eV": -5.1, "upper_mark_eV": -1.0}, "Tl 6p": {"electrons_per_atom": 0.8, "centre_eV": null, "lower_mark_eV": null, "upper_mark_eV": -1.9}, "Cd 4d": {"electrons_per_atom": 10.0, "centre_eV": -8.24, "lower_mark_eV": -8.4, "upper_mark_eV": -8.1}, "In 5s": {"electrons_per_atom": 1.9, "centre_eV": -2.35, "lower_mark_eV": -5.0, "upper_mark_eV": -0.1}, "In 5p": {"electrons_per_atom": 0.9, "centre_eV": null, "lower_mark_eV": null, "upper_mark_eV": -1.8}, "Br 4p": {"electrons_per_atom": 5.5, "centre_eV": -2.43, "lower_mark_eV": -4.3, "upper_mark_eV": -1.3}}, "shares_within_0.3_eV_of_the_valence_band_top_percent": {"Br 4p": 56, "In 5s": 39, "Cd 4d": 1, "In 5p": 1, "the rest": 3}, "shares_within_0.3_eV_of_the_conduction_band_bottom_percent": {"In 5p": 24, "Br 4p": 19, "Tl 6p": 4, "In 5s": 1, "the rest": 52}, "shares_of_the_highest_filled_state_percent": {"Br 4p": 58, "In 5s": 39, "Cd 4d": 1, "the rest": 2}, "shares_of_the_lowest_empty_state_percent": {"In 5p": 19, "Br 4p": 16, "Tl 6p": 11, "the rest": 54}}, "ground_state": {"method": "r²SCAN+rVV10", "program": "our DFT code", "energy_above_hull_meV_per_atom": 80, "magnetic_order": "none"}, "notes_on_the_results": {"notes": ["Part of Tl 6p lies far down, among the s bands, which pull its lower mark down to −14.9 eV, and can pull its centre too, which comes out at −4.85 eV, so neither is given as a value.", "Part of In 5p lies far down, among the s bands, which pull its lower mark down to −14.8 eV, and can pull its centre too, which comes out at −5.10 eV, so neither is given as a value.", "The rest of the states lies in shells that aren't named, such as most elements' outer s, or in no orbital, as between the atoms. At the conduction-band bottom it is so large that the named shells are a poor description. Most metals' empty p shells aren't projected on, so their neighbours' counts and shares take in part of that weight.", "The remaining notes are on the crystal's structure and ground state.", "The crystal's relaxation moved far from the starting structure."]}, "run_times": {"this_property": ["Our DFT code, r²SCAN+rVV10 single point with density of states (20 atoms, 36 k-points, 288-point k-mesh for the density of states): 87 s on 16 vCPUs (Intel Xeon)."]}}